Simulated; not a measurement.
{"formula": "VMn2Zn", "space_group": "P4/mmm", "property": "plasma frequency and Fermi velocity", "method": {"name": "r²SCAN", "program": "The DFT code and BoltzTraP2 26.3.1", "known_error": "In our tests on 28 metals, its plasma frequencies missed the measured ones by 13% in the median and were mostly too high, most of all in the magnets Fe and FeSn, at 1.7 and 2.6 times the measured."}, "notes": ["BoltzTraP2 interpolated the bands from 455 irreducible k-points. The sums over the Fermi surface are at 300 K, without spin–orbit coupling. The plasma frequency is Drude's, unscreened. All electrons are taken to have one mean free path λ, which isn't calculated. Correlations that make electrons heavier are left out.", "These are the figures of the magnetic order that is given, and can change much with that order.", "The remaining notes are on the crystal's structure and ground state.", "r²SCAN can give a metal moments that are too large, or that the real one lacks, and can choose the wrong order.", "r²SCAN's large moments on Mn made several metals' volumes over 5% too large in our tests."], "values": {"plasma_frequency_eV": 2.91, "rms_fermi_velocity_1e5_m_per_s": 4.53, "resistivity_times_mean_free_path_1e-16_ohm_m2": 26.4, "lowest_plasma_frequency_eV": 0.52, "highest_plasma_frequency_eV": 3.55, "resistivity_times_mean_free_path_along_best_axis_1e-16_ohm_m2": 17.8, "resistivity_times_mean_free_path_along_worst_axis_1e-16_ohm_m2": 785}, "structure": {"cell": {"a": 3.136, "c": 5.72}, "sites": [["V", "1a", 0, 0, 0], ["Mn", "2h", 0.5, 0.5, 0.2457], ["Zn", "1b", 0, 0, 0.5]], "relaxed_in": "r²SCAN", "starting_structure": "a calculated one from the Alexandria database"}, "ground_state": {"method": "r²SCAN", "program": "dft", "energy_above_hull_meV_per_atom": 0, "magnetic_order": "antiferromagnetic"}, "notes_on_the_results": {"notes": ["The plasma frequency is 3.55 eV in the ab plane and 0.52 along c, with a root mean square of 2.91. On their own k-mesh, these sums have 0.22 states per eV and atom at the Fermi level.", "The resistivity times λ is 17.8 × 10⁻¹⁶ Ω m² in the ab plane and 785 along c, with a harmonic mean of 26.4."]}, "run_times": {"this_property": ["r²SCAN single point with band energies, 5 runs (8 atoms, 726 k-points, spin-polarised): from 6 s (bands at 84 k-points) to 22 s (bands at 320 k-points) on 16 vCPUs, summing to 67 s.", "BoltzTraP2, band interpolation and Boltzmann transport, 3 runs (8 atoms, 10 bands): from 6 s (180 irreducible k-points) to 11 s (455 irreducible k-points) on 4 vCPUs (AMD EPYC), summing to 24 s.", "Together these used 19 vCPU-minutes."]}}